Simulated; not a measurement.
{"formula": "Y6C4Te", "space_group": "Cmcm", "property": "electric field gradients and quadrupole couplings", "method": {"name": "r²SCAN", "program": "dft", "known_error": "In our tests on 74 crystals, 83 quadrupole couplings of various elements lay typically 10% from the measured ones, and within 25% four times in five, though small ones can be far off."}, "notes": ["The gradients are for atoms at rest. Vzz is the tensor's principal value of largest size. A site's number counts its element's sites in the structure's order.", "Spin–orbit coupling is left out, which can move the gradients at and beside Te. In our tests it moved some heavy elements' by next to nothing, and Bi's in Bi₂Se₃ by over half."], "caution": "Some of these results are doubtful; see the notes after them.", "structure": {"cell": {"a": 3.735, "b": 12.27, "c": 19.041}, "sites": [["Y", "4a", 0, 0, 0], ["Y", "4c", 0, 0.1488, 0.25], ["Y", "8f", 0, 0.2761, 0.576], ["Y", "8f", 0, 0.4657, 0.1452], ["C", "8f", 0, 0.0903, 0.1288], ["C", "8f", 0, 0.363, 0.042], ["Te", "4c", 0, 0.84, 0.25]], "relaxed_in": "r²SCAN", "starting_structure": "a calculated one from the Alexandria database"}, "values": {"sites": {"Y1": {"Vzz_1e21_V_per_m2": -2.14, "asymmetry": 0.49}, "Y2": {"Vzz_1e21_V_per_m2": -21.8, "asymmetry": 0.17}, "Y3": {"Vzz_1e21_V_per_m2": 8.77, "asymmetry": 0.11}, "Y4": {"Vzz_1e21_V_per_m2": 9.16, "asymmetry": 0.04}, "C1": {"Vzz_1e21_V_per_m2": -0.31, "asymmetry": 0.98}, "C2": {"Vzz_1e21_V_per_m2": -1.14, "asymmetry": 0.18, "Vzz_axis": "towards a neighbouring Y"}, "Te": {"Vzz_1e21_V_per_m2": -12.4, "asymmetry": 0.37}}}, "ground_state": {"method": "r²SCAN", "program": "dft", "energy_above_hull_meV_per_atom": 54, "magnetic_order": "none"}, "notes_on_the_results": {"notes": ["By Löwdin's projections, C1's p orbital along the axis of Vzz holds 1.19 electrons, and the two across it 1.16 each on average; C2's p orbital along the axis of Vzz holds 1.18 electrons, and the two across it 1.14 each on average. These counts move charge from anions to cations, so they compare only between sites with like neighbours, and to about 0.03 electron. In our tests an imbalance of under 0.2 electron followed the gradient poorly.", "At Y1, Y2, Y3, Y4 and Te, a coarser mesh of k-points may change the gradient by up to a quarter, or by 0.04 × 10²¹ V/m² where it is small.", "Where the asymmetry is near 1, Vzz's sign and axis say little."]}, "run_times": {"this_property": ["r²SCAN single point with electric field gradients, 2 runs (22 atoms): 30 s (216 k-points) and 40 s (432 k-points) on 16 vCPUs (Intel Xeon).", "r²SCAN single point (22 atoms, 216 k-points): 23 s on 16 vCPUs (Intel Xeon).", "Together these used 25 vCPU-minutes."]}}